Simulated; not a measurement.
{"material": "amorphous SiO₂/largely crystalline HfO₂ with an oxide layer of 75% Ti and 25% Be", "family": "dipole layers between amorphous silica and largely crystalline hafnia", "design": {"dopant": "Ti", "codopant": "Be", "share": 25}, "added_cations_1e14_per_cm2": {"Be": 1.81, "Ti": 5.44}, "method": "Learned potentials made this structure. NEP89 quenched the two films, and PET-MAD relaxed them, and then, with every mass set to 25 u, melted the middle of the stack at 5000 K, held it at 3200 K for 4.5 ps, cooled it to 1400 K in 9 ps and then to 100 K, and relaxed it. r²SCAN at 500 eV (PAW, Γ point, dipole correction) then relaxed it for up to 12 steps, towards 0.12 eV/Å. Atoms tagged 0 stayed where the potentials put them, and those tagged 2 moved as one body. The undoped stacks' and crystalline oxides' values were calculated beforehand in the DFT code, with the same PAW files. A threshold shift is the vacuum step of a blank, which is the same stack with a layer of HfO₂, less this stack's.", "check_against_measurements": "This method missed its check: for six elements, differences between mean shifts were 0.32 V off, where 0.25 was allowed and predicting no change gives 0.44. That supports a large change's direction, and not its size. The other quantities are unchecked. No measured shift was compared for Be. Measured with Ti alone, in other stacks: about +0.25 V for 1 nm of its oxide (Maeng et al., Applied Physics Letters 96, 082905, 2010).", "limits": "There is no silicon channel, gate metal or fixed charge, and the layer was put at the interface by hand. The potentials have no explicit long-range electrostatics. PET-MAD's energies favour large dipoles more than r²SCAN's do, so it probably exaggerates differences between layers. The slab's free faces can set its gap. The melt's height is fixed by an assumed volume for each oxide, which the added thickness mostly repeats.", "note": "This is one small glass. Its step scatters from glass to glass by 0.6 to 1.2 V, depending on the layer, so only the mean of many is a prediction. A state's shares are as the DFT code divides it among the atoms, and another division would give other shares.", "zero_of_the_shifts": "The blank only adds HfO₂ to HfO₂, which should shift nothing, yet its vacuum step lies 0.26 ± 0.05 V from that of the stack with no layer, for an unknown cause. So the zero of these shifts is unsure by about that much, and those from the blank were mostly more negative than the measured ones. This layer's mean shift is negative from the blank and positive from the stack with no layer, so the calculation doesn't show which way it moves a threshold.", "threshold_shift_of_all_cells_V": {"mean": -0.066, "standard_error": 0.066, "cells": 126, "mean_from_the_stack_with_no_layer": 0.199}, "r2SCAN": {"vacuum_step_hafnia_less_silica_eV": -1.189, "slab_gap_eV": 2.716, "highest_filled_state_shares": {"O": 0.95, "Si": 0.0, "Hf": 0.04, "Be": 0.0, "Ti": 0.0}, "lowest_empty_state_shares": {"O": 0.19, "Si": 0.01, "Hf": 0.0, "Be": 0.0, "Ti": 0.79}, "threshold_shift_V": -0.226, "largest_force_left_eV_per_angstrom": 0.083, "dopants": {"Be": {"effective_coordination_number": 2.9, "oxygen_bond_angstrom": 1.524, "share_of_its_oxygens_on_Si": 0.67, "share_of_its_oxygens_on_Hf": 0.17}, "Ti": {"effective_coordination_number": 4.04, "oxygen_bond_angstrom": 1.859, "share_of_its_oxygens_on_Si": 0.27, "share_of_its_oxygens_on_Hf": 0.55}}, "Si_O_Si_bridges": 41, "oxygens_on_one_Si": 14, "O_O_bonds": 0}, "structure_from_the_learned_potentials": {"cell_angstrom": [10.5, 10.5, 29.0], "elements": "O O O O O Si Si O Si Si Si O Si Si O O O Si O Si Si O O Si Si Si O O O O O Si O O O O O O O O Si O O O Si O O O O O O O O Si O O O Si Si O Si Si Si O Si O Si O O O O O Hf O O O Hf O Hf O O O O O O O Hf O O O Hf Hf O O O O Hf O O O O O O Hf Hf O Hf O Hf O O Hf O O Hf Hf O O Hf O Hf O Hf O Hf O Hf O O Hf O Hf O O Hf O O O O O O O Hf Hf O O Be O Be O Ti O O O Ti O O Ti O O O O Ti Ti Ti O", "tags": "1010110000001111001011010011000100110011101000010101110010110100101101102112222212121122122122212121111111122221112221122112111222121212212112111111111111111111111111", "positions_angstrom": [[9.875, 8.016, 11.232], [6.463, 9.793, 5.467], [8.575, 6.226, 12.598], [7.145, 3.904, 5.848], [8.0, 3.858, 12.012], [9.444, 0.867, 9.285], [5.062, 9.721, 6.305], [4.737, 3.018, 6.391], [2.286, 0.317, 6.385], [1.471, 7.931, 7.654], [6.609, 5.971, 8.74], [3.157, 4.156, 8.121], [2.088, 5.066, 12.128], [3.958, 5.994, 16.867], [1.204, 8.129, 9.243], [9.712, 3.788, 14.347], [5.326, 6.929, 8.366], [5.747, 4.28, 6.583], [2.356, 6.608, 12.512], [3.699, 2.698, 7.581], [0.509, 8.863, 10.52], [2.949, 4.064, 13.103], [3.79, 0.089, 5.749], [2.885, 2.442, 12.952], [8.681, 3.822, 6.416], [6.807, 9.943, 8.734], [10.344, 10.298, 10.084], [4.231, 8.427, 11.86], [4.597, 8.189, 6.195], [6.177, 4.528, 8.134], [0.676, 4.201, 8.76], [3.643, 1.587, 10.136], [8.748, 3.639, 8.036], [8.982, 10.395, 5.528], [0.548, 4.504, 12.235], [6.884, 5.849, 10.361], [1.889, 9.407, 7.096], [8.011, 6.479, 8.02], [9.704, 2.332, 10.026], [7.812, 0.601, 9.346], [2.13, 3.932, 9.36], [4.516, 2.015, 8.8], [3.83, 2.099, 11.675], [9.978, 0.842, 7.744], [9.97, 1.032, 6.128], [5.452, 10.163, 7.844], [8.366, 7.775, 5.705], [2.208, 2.348, 9.828], [2.732, 6.909, 7.402], [1.717, 9.088, 11.597], [0.962, 0.732, 5.521], [1.196, 9.469, 16.098], [3.912, 10.497, 10.281], [2.733, 8.214, 12.506], [9.45, 2.54, 5.769], [2.49, 1.681, 7.258], [5.323, 5.913, 16.005], [7.912, 9.303, 6.046], [5.036, 9.59, 11.06], [6.19, 9.113, 9.998], [9.066, 6.73, 6.76], [8.121, 5.317, 11.317], [4.341, 6.862, 7.056], [4.889, 5.607, 6.151], [5.307, 1.884, 14.704], [9.337, 5.275, 6.078], [9.708, 3.81, 9.295], [5.911, 10.478, 12.096], [0.046, 7.358, 7.09], [2.546, 4.894, 10.578], [9.295, 5.042, 10.222], [7.828, 9.237, 7.68], [9.549, 9.43, 21.993], [6.816, 9.372, 19.555], [6.744, 8.118, 17.009], [0.162, 0.68, 21.713], [6.881, 7.68, 23.084], [5.729, 2.43, 23.523], [4.29, 2.428, 22.004], [2.921, 9.422, 23.466], [9.359, 9.47, 19.767], [0.477, 5.931, 23.529], [2.8, 6.198, 15.787], [5.73, 5.934, 23.523], [9.354, 4.072, 17.96], [9.29, 2.485, 19.884], [6.882, 4.181, 23.089], [2.92, 5.925, 23.477], [4.051, 9.26, 19.784], [0.163, 4.179, 21.716], [9.546, 2.431, 21.996], [1.399, 7.521, 15.416], [2.884, 0.679, 21.518], [5.41, 4.178, 21.707], [2.921, 2.421, 23.482], [4.668, 0.777, 18.426], [9.548, 5.931, 21.992], [4.004, 2.711, 19.751], [0.478, 2.428, 23.533], [4.205, 9.687, 16.38], [6.84, 2.355, 19.318], [6.708, 4.169, 17.561], [1.336, 7.514, 17.639], [5.247, 2.77, 18.064], [0.075, 5.814, 18.155], [8.464, 1.661, 13.013], [0.04, 9.291, 17.901], [5.411, 7.677, 21.698], [4.292, 5.926, 22.003], [2.887, 7.666, 21.517], [8.168, 2.434, 23.461], [8.012, 7.733, 19.452], [6.936, 6.146, 18.885], [0.096, 5.921, 16.003], [1.63, 7.676, 23.102], [1.628, 4.175, 23.109], [8.137, 4.18, 21.504], [4.94, 2.369, 16.159], [2.712, 7.612, 19.376], [8.137, 0.684, 21.504], [6.878, 0.681, 23.086], [9.26, 5.848, 19.885], [2.823, 0.727, 19.31], [8.168, 9.431, 23.454], [2.67, 4.316, 19.455], [1.42, 6.002, 19.664], [8.061, 0.644, 19.249], [2.885, 4.168, 21.525], [0.478, 9.428, 23.53], [4.294, 9.427, 21.995], [9.375, 7.562, 18.01], [1.63, 0.676, 23.104], [3.917, 4.579, 17.754], [0.165, 7.681, 21.708], [7.917, 4.188, 19.313], [5.73, 9.43, 23.516], [8.169, 5.934, 23.456], [1.626, 9.556, 19.199], [8.139, 7.678, 21.501], [9.148, 9.504, 16.356], [3.893, 5.93, 19.986], [5.408, 0.68, 21.702], [2.738, 0.171, 15.76], [5.306, 9.368, 18.099], [1.258, 4.074, 17.972], [7.876, 9.266, 14.039], [9.644, 7.364, 12.541], [10.429, 7.238, 13.919], [7.356, 2.857, 12.916], [8.003, 5.927, 15.548], [9.474, 5.687, 14.593], [7.029, 0.201, 17.446], [9.853, 0.883, 18.042], [6.269, 0.542, 14.819], [10.117, 2.988, 12.859], [3.655, 1.56, 14.182], [1.288, 2.042, 13.031], [7.279, 0.194, 13.266], [6.021, 2.793, 13.616], [2.212, 1.169, 17.359], [2.583, 8.676, 14.059], [1.461, 2.302, 19.706], [6.822, 5.989, 16.917], [0.119, 2.557, 18.492], [7.496, 9.553, 15.998], [4.086, 7.353, 17.842]]}, "structure_after_r2SCAN": {"cell_angstrom": [10.5, 10.5, 29.0], "elements": "O O O O O Si Si O Si Si Si O Si Si O O O Si O Si Si O O Si Si Si O O O O O Si O O O O O O O O Si O O O Si O O O O O O O O Si O O O Si Si O Si Si Si O Si O Si O O O O O Hf O O O Hf O Hf O O O O O O O Hf O O O Hf Hf O O O O Hf O O O O O O Hf Hf O Hf O Hf O O Hf O O Hf Hf O O Hf O Hf O Hf O Hf O Hf O O Hf O Hf O O Hf O O O O O O O Hf Hf O O Be O Be O Ti O O O Ti O O Ti O O O O Ti Ti Ti O", "tags": "1010110000001111001011010011000100110011101000010101110010110100101101102112222212121122122122212121111111122221112221122112111222121212212112111111111111111111111111", "positions_angstrom": [[9.818, 8.05, 11.15], [6.463, 9.793, 5.467], [8.529, 6.274, 12.538], [7.145, 3.904, 5.848], [8.086, 3.874, 11.942], [9.434, 0.892, 9.277], [5.062, 9.721, 6.305], [4.737, 3.018, 6.391], [2.286, 0.317, 6.385], [1.471, 7.931, 7.654], [6.609, 5.971, 8.74], [3.157, 4.156, 8.121], [2.076, 5.123, 12.097], [3.851, 6.202, 16.697], [1.205, 8.15, 9.235], [9.638, 3.874, 14.286], [5.326, 6.929, 8.366], [5.747, 4.28, 6.583], [2.304, 6.668, 12.483], [3.699, 2.698, 7.581], [0.482, 8.894, 10.486], [2.96, 4.132, 13.057], [3.79, 0.089, 5.749], [2.879, 2.516, 12.904], [8.681, 3.822, 6.416], [6.807, 9.943, 8.734], [10.337, 10.337, 10.078], [4.199, 8.446, 11.815], [4.597, 8.189, 6.195], [6.177, 4.528, 8.134], [0.676, 4.201, 8.76], [3.617, 1.591, 10.116], [8.748, 3.639, 8.036], [8.982, 10.395, 5.528], [0.543, 4.548, 12.202], [6.867, 5.848, 10.353], [1.889, 9.407, 7.096], [8.011, 6.479, 8.02], [9.692, 2.355, 10.019], [7.802, 0.614, 9.339], [2.129, 3.943, 9.353], [4.516, 2.015, 8.8], [3.81, 2.128, 11.636], [9.978, 0.842, 7.744], [9.97, 1.032, 6.128], [5.452, 10.163, 7.844], [8.366, 7.775, 5.705], [2.188, 2.358, 9.81], [2.732, 6.909, 7.402], [1.671, 9.133, 11.571], [0.962, 0.732, 5.521], [1.086, 9.641, 15.931], [3.854, 10.495, 10.236], [2.703, 8.266, 12.461], [9.45, 2.54, 5.769], [2.49, 1.681, 7.258], [5.222, 6.162, 15.839], [7.912, 9.303, 6.046], [4.996, 9.605, 11.007], [6.174, 9.107, 9.983], [9.066, 6.73, 6.76], [8.135, 5.342, 11.267], [4.341, 6.862, 7.056], [4.889, 5.607, 6.151], [5.331, 1.991, 14.575], [9.337, 5.275, 6.078], [9.709, 3.83, 9.289], [5.845, 10.55, 12.008], [0.046, 7.358, 7.09], [2.54, 4.929, 10.553], [9.305, 5.101, 10.169], [7.828, 9.237, 7.68], [9.38, 9.677, 21.82], [6.672, 9.62, 19.426], [6.676, 8.311, 16.95], [-0.007, 0.928, 21.54], [6.712, 7.927, 22.911], [5.56, 2.677, 23.35], [4.121, 2.676, 21.83], [2.752, 9.669, 23.292], [9.215, 9.707, 19.587], [0.308, 6.178, 23.356], [2.682, 6.347, 15.625], [5.561, 6.181, 23.35], [9.2, 4.316, 17.805], [9.14, 2.725, 19.721], [6.712, 4.428, 22.916], [2.751, 6.172, 23.304], [3.899, 9.495, 19.605], [-0.006, 4.426, 21.543], [9.377, 2.678, 21.823], [1.288, 7.679, 15.302], [2.715, 0.926, 21.345], [5.241, 4.426, 21.534], [2.752, 2.668, 23.309], [4.58, 1.005, 18.277], [9.379, 6.178, 21.819], [3.855, 2.933, 19.586], [0.308, 2.675, 23.36], [4.16, 9.91, 16.208], [6.711, 2.587, 19.143], [6.564, 4.418, 17.434], [1.217, 7.72, 17.484], [5.128, 2.992, 17.911], [-0.063, 6.04, 18.028], [8.485, 1.674, 12.928], [-0.078, 9.53, 17.73], [5.242, 7.924, 21.525], [4.123, 6.174, 21.83], [2.718, 7.914, 21.344], [7.999, 2.681, 23.288], [7.876, 7.984, 19.266], [6.809, 6.373, 18.742], [0.022, 6.047, 15.894], [1.46, 7.923, 22.929], [1.459, 4.422, 22.936], [7.968, 4.427, 21.331], [5.046, 2.604, 15.99], [2.574, 7.835, 19.203], [7.968, 0.932, 21.331], [6.709, 0.928, 22.913], [9.113, 6.1, 19.719], [2.708, 0.948, 19.123], [7.999, 9.678, 23.281], [2.543, 4.547, 19.283], [1.286, 6.228, 19.514], [7.928, 0.877, 19.089], [2.716, 4.415, 21.352], [0.309, 9.675, 23.357], [4.125, 9.674, 21.822], [9.27, 7.805, 17.842], [1.461, 0.924, 22.931], [3.796, 4.789, 17.579], [-0.004, 7.928, 21.535], [7.773, 4.436, 19.162], [5.561, 9.677, 23.343], [8.0, 6.181, 23.283], [1.489, 9.79, 19.028], [7.97, 7.925, 21.328], [9.058, 9.755, 16.166], [3.759, 6.167, 19.801], [5.239, 0.928, 21.528], [2.646, 0.3, 15.565], [5.183, 9.597, 17.96], [1.117, 4.302, 17.834], [7.769, 9.298, 13.911], [9.554, 7.446, 12.47], [10.334, 7.354, 13.827], [7.406, 2.861, 12.795], [7.933, 6.111, 15.444], [9.401, 5.789, 14.508], [6.934, 0.39, 17.294], [9.722, 1.117, 17.882], [6.26, 0.631, 14.711], [10.104, 3.047, 12.835], [3.685, 1.656, 14.113], [1.294, 2.102, 13.05], [7.246, 0.245, 13.145], [6.048, 2.82, 13.43], [2.18, 1.335, 17.151], [2.551, 8.786, 13.991], [1.32, 2.492, 19.512], [6.71, 6.207, 16.777], [-0.037, 2.794, 18.346], [7.393, 9.721, 15.875], [3.946, 7.564, 17.661]]}, "run_times": ["melt and quench of 2 cells with the learned potential PET-MAD, 64 runs (166 atoms): 2,324 to 5,666 s each on 4 vCPUs (AMD EPYC, Intel Xeon).", "r²SCAN relaxation, 128 runs (166 atoms): 115 to 806 s each on 16 vCPUs (AMD EPYC, Intel Xeon).", "HSE06 single point, 4 runs (166 atoms): 637 to 804 s each on 16 vCPUs (AMD EPYC, Intel Xeon)."]}